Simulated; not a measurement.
{"material": "amorphous Si₀.₇Zr₀.₃O₂ on Si", "family": "amorphous insulators on silicon, germanium and other cubic channels", "design": {"channel": "Si", "host": "Si", "guest": "Zr", "share": 0.3, "nitrogen": 0}, "what": "one cell of amorphous Si₀.₇Zr₀.₃O₂", "formula": "Zr11O74Si26", "method": "Quenched from the melt with the learned potential PET-MAD, which also gave the vibrations, and relaxed with its cell in r²SCAN (our DFT code). The gap with vibrations is from one snapshot, so its difference from the gap at rest is noisy. A gap is at Γ. It passes over one filled level for every 20 anions, and up to as many empty ones that are spread over fewer than ten atoms. The optical permittivity is from r²SCAN in VASP.", "check_against_measurements": {"summary": "This method failed its check, against internal photoemission from one group on 12 channels and photoemission from seven groups on silicon. Between channels, a change in the insulator's conduction edge over the channel's valence edge was 0.68 eV off (root mean square), where 0.5 was allowed and predicting no change gives 0.70. A change of insulator was 0.69 eV off for electrons, against 0.64, and 0.87 for holes, against 0.92. Without silica, both were about twice as far off as predicting no change. Against internal photoemission, the conduction edges of insulators other than silica lay 0.5 eV too low on silicon, on average, and 0.5 eV too high on germanium. Barriers for holes were 0.7 eV too high on average, and Al₂O₃'s and HfO₂'s on silicon 0.9 to 2.3 eV too high. Nine of the alloy channels weren't compared, SiGe among them. The channel's gap, which the barrier for electrons subtracts, is unchecked, as are the density, the permittivity and the bonds.", "properties": {}}, "caveats": ["By our own rule, a cell is partly crystallised if its cations' strongest Bragg peak is over half a perfect crystal's. Glassy ones have 0.15 to 0.4 of it, and some lie between.", "The hybrid's gaps of these glasses can miss those of real films by about 2 eV either way. Silica's is 9.9 eV against a measured 8.9 (Afanas'ev and Stesmans, 2000)."], "quench_ps": 13.8, "partly_crystallised": false, "density_g_cm3": 2.849, "optical_permittivity_zz": 2.557, "gap_ev": {"r2scan": 4.994, "hse06": 6.134, "dielectric_dependent_pbe0": 8.334, "dielectric_dependent_pbe0_with_vibrations": 8.364}, "cations": {"Si": {"anions_around": 4.0, "median_bond_angstrom": 1.618}, "Zr": {"anions_around": 5.545, "median_bond_angstrom": 2.055}}, "largest_force_left_ev_angstrom": 0.017, "structure_from_learned_potential": {"lattice_angstrom": [[11.895, 0.0, 0.0], [0.0, 11.895, 0.0], [0.0, 0.0, 11.895]], "sites_fractional": [["Si", 0.8875, 0.6906, 0.8462], ["O", 0.9285, 0.5653, 0.3465], ["O", 0.8289, 0.2595, 0.562], ["Zr", 0.3909, 0.5565, 0.8036], ["Zr", 0.2543, 0.5598, 0.0951], ["Zr", 0.0437, 0.7323, 0.5543], ["Zr", 0.4885, 0.4915, 0.3792], ["O", 0.5852, 0.8445, 0.9506], ["O", 0.7359, 0.4763, 0.2721], ["O", 0.0124, 0.2631, 0.06], ["O", 0.242, 0.8063, 0.2762], ["O", 0.1691, 0.7053, 0.0471], ["Si", 0.8014, 0.7549, 0.6161], ["O", 0.5525, 0.9638, 0.7017], ["Si", 0.1993, 0.9387, 0.704], ["O", 0.9206, 0.3612, 0.3235], ["O", 0.9682, 0.7181, 0.148], ["O", 0.8618, 0.0842, 0.0562], ["O", 0.7296, 0.9702, 0.8431], ["O", 0.6764, 0.4722, 0.8773], ["Zr", 0.2256, 0.5308, 0.541], ["O", 0.129, 0.3966, 0.4482], ["O", 0.4996, 0.3276, 0.4546], ["O", 0.0805, 0.2538, 0.6149], ["O", 0.1777, 0.9153, 0.8341], ["O", 0.5274, 0.335, 0.2507], ["Si", 0.0447, 0.7632, 0.0456], ["O", 0.0823, 0.8942, 0.0498], ["Si", 0.4431, 0.0069, 0.6306], ["O", 0.6306, 0.3339, 0.6282], ["Zr", 0.8947, 0.7631, 0.2895], ["O", 0.6362, 0.9247, 0.386], ["O", 0.7276, 0.0909, 0.656], ["O", 0.9918, 0.1545, 0.801], ["Si", 0.6868, 0.9749, 0.7129], ["Si", 0.366, 0.7957, 0.2231], ["O", 0.68, 0.5713, 0.0804], ["Si", 0.8032, 0.4459, 0.8353], ["Si", 0.8362, 0.4613, 0.3622], ["O", 0.358, 0.4292, 0.154], ["O", 0.5023, 0.6551, 0.7149], ["O", 0.2124, 0.6951, 0.4737], ["O", 0.3331, 0.9458, 0.6795], ["Si", 0.2342, 0.1914, 0.3041], ["O", 0.7786, 0.0832, 0.4367], ["O", 0.7723, 0.7542, 0.8808], ["Si", 0.1702, 0.7161, 0.3459], ["Si", 0.7562, 0.3698, 0.5941], ["O", 0.0488, 0.7717, 0.3766], ["O", 0.5536, 0.5915, 0.263], ["O", 0.9877, 0.7365, 0.9229], ["Si", 0.0387, 0.1367, 0.674], ["Si", 0.68, 0.5882, 0.2165], ["O", 0.3817, 0.8732, 0.1123], ["Si", 0.6796, 0.0486, 0.3496], ["O", 0.2467, 0.105, 0.1991], ["O", 0.812, 0.4314, 0.7013], ["Si", 0.1267, 0.3115, 0.1071], ["O", 0.3635, 0.2175, 0.3319], ["O", 0.2778, 0.5738, 0.6866], ["O", 0.509, 0.5914, 0.949], ["O", 0.1138, 0.447, 0.1245], ["Zr", 0.2382, 0.8919, 0.983], ["Si", 0.569, 0.6588, 0.5991], ["O", 0.8844, 0.9203, 0.2352], ["O", 0.8739, 0.7618, 0.5008], ["O", 0.3488, 0.7731, 0.9073], ["O", 0.4242, 0.214, 0.0993], ["O", 0.1801, 0.1799, 0.4287], ["Si", 0.4942, 0.243, 0.3487], ["Si", 0.6061, 0.5036, 0.9875], ["O", 0.1308, 0.846, 0.6332], ["O", 0.2914, 0.5312, 0.9433], ["O", 0.9038, 0.723, 0.7091], ["O", 0.8789, 0.5564, 0.8634], ["O", 0.2867, 0.3389, 0.5727], ["Si", 0.8188, 0.1255, 0.56], ["O", 0.3356, 0.5192, 0.407], ["Si", 0.7159, 0.8669, 0.9335], ["Si", 0.1721, 0.2846, 0.5202], ["O", 0.7755, 0.4497, 0.4835], ["Si", 0.3039, 0.1503, 0.078], ["O", 0.7458, 0.6995, 0.2533], ["Si", 0.813, 0.99, 0.1416], ["O", 0.4542, 0.8223, 0.3219], ["O", 0.1502, 0.2874, 0.245], ["O", 0.4352, 0.4036, 0.7593], ["O", 0.5493, 0.3905, 0.0385], ["Zr", 0.4644, 0.3073, 0.6296], ["O", 0.2263, 0.2568, 0.0359], ["O", 0.7484, 0.8753, 0.645], ["Zr", 0.9188, 0.1948, 0.9454], ["O", 0.7051, 0.6613, 0.6212], ["O", 0.9419, 0.0782, 0.5951], ["O", 0.3003, 0.0499, 0.9921], ["O", 0.5752, 0.1376, 0.3589], ["O", 0.1499, 0.0611, 0.671], ["O", 0.7169, 0.0514, 0.2193], ["O", 0.1573, 0.5982, 0.2781], ["Si", 0.4587, 0.3442, 0.1279], ["O", 0.5422, 0.5479, 0.5243], ["O", 0.3791, 0.6735, 0.1576], ["Si", 0.5203, 0.8682, 0.4322], ["O", 0.7666, 0.8942, 0.0554], ["O", 0.4402, 0.1431, 0.6385], ["O", 0.4537, 0.9668, 0.4991], ["Zr", 0.4667, 0.7494, 0.0078], ["O", 0.0658, 0.5753, 0.5788], ["O", 0.8408, 0.332, 0.8996], ["Zr", 0.0607, 0.4526, 0.3024], ["O", 0.5434, 0.7666, 0.5176]]}, "structure_after_r2scan": {"lattice_angstrom": [[12.183, -0.1, 0.133], [-0.1, 12.051, 0.095], [0.133, 0.095, 11.586]], "sites_fractional": [["Si", 0.8832, 0.6952, 0.8531], ["O", 0.9324, 0.56, 0.352], ["O", 0.8201, 0.2547, 0.579], ["Zr", 0.4058, 0.5425, 0.7993], ["Zr", 0.2528, 0.5615, 0.1081], ["Zr", 0.038, 0.7239, 0.5641], ["Zr", 0.4816, 0.4921, 0.3684], ["O", 0.58, 0.8178, 0.988], ["O", 0.7442, 0.4803, 0.2632], ["O", 0.0267, 0.2531, 0.0589], ["O", 0.2422, 0.807, 0.2891], ["O", 0.1478, 0.6645, 0.0422], ["Si", 0.7966, 0.7572, 0.6162], ["O", 0.5396, 0.9514, 0.6989], ["Si", 0.1881, 0.9392, 0.6993], ["O", 0.9218, 0.3614, 0.3167], ["O", 0.968, 0.7253, 0.1514], ["O", 0.869, 0.0803, 0.0537], ["O", 0.6995, 0.9519, 0.8514], ["O", 0.689, 0.4636, 0.8803], ["Zr", 0.2204, 0.5253, 0.555], ["O", 0.1335, 0.3939, 0.4523], ["O", 0.4919, 0.3305, 0.4546], ["O", 0.0751, 0.2467, 0.6109], ["O", 0.1661, 0.9411, 0.8351], ["O", 0.5325, 0.3394, 0.2472], ["Si", 0.0508, 0.7543, 0.0436], ["O", 0.113, 0.873, 0.0568], ["Si", 0.4354, 0.9997, 0.628], ["O", 0.6252, 0.3332, 0.6296], ["Zr", 0.8941, 0.7667, 0.2957], ["O", 0.632, 0.9331, 0.3816], ["O", 0.7157, 0.0818, 0.6654], ["O", 0.9936, 0.1444, 0.8005], ["Si", 0.6706, 0.9636, 0.7165], ["Si", 0.3603, 0.8028, 0.2246], ["O", 0.6923, 0.5818, 0.0725], ["Si", 0.8135, 0.4482, 0.8352], ["Si", 0.8376, 0.4591, 0.357], ["O", 0.3607, 0.4344, 0.1714], ["O", 0.4949, 0.6379, 0.6895], ["O", 0.2042, 0.688, 0.4852], ["O", 0.32, 0.9476, 0.6737], ["Si", 0.2423, 0.1935, 0.3003], ["O", 0.7692, 0.0897, 0.441], ["O", 0.7687, 0.7499, 0.8933], ["Si", 0.1687, 0.7124, 0.3536], ["Si", 0.751, 0.3666, 0.5973], ["O", 0.0481, 0.7628, 0.381], ["O", 0.5579, 0.5883, 0.2491], ["O", 0.9841, 0.747, 0.9219], ["Si", 0.0308, 0.1284, 0.6662], ["Si", 0.6862, 0.5916, 0.2125], ["O", 0.3705, 0.8754, 0.1077], ["Si", 0.6768, 0.0568, 0.3494], ["O", 0.2551, 0.1158, 0.1867], ["O", 0.8106, 0.4352, 0.6976], ["Si", 0.1327, 0.3117, 0.1068], ["O", 0.3697, 0.2167, 0.3256], ["O", 0.2741, 0.5504, 0.7063], ["O", 0.5359, 0.6067, 0.9195], ["O", 0.1154, 0.444, 0.126], ["Zr", 0.2519, 0.9194, 0.9734], ["Si", 0.5754, 0.6542, 0.5798], ["O", 0.8806, 0.9236, 0.2416], ["O", 0.8733, 0.763, 0.5], ["O", 0.3459, 0.8045, 0.8957], ["O", 0.4297, 0.234, 0.0871], ["O", 0.1891, 0.1784, 0.4288], ["Si", 0.4959, 0.2466, 0.3472], ["Si", 0.617, 0.5199, 0.9792], ["O", 0.1261, 0.8333, 0.6454], ["O", 0.3371, 0.5748, 0.9621], ["O", 0.8951, 0.7281, 0.7112], ["O", 0.8822, 0.5613, 0.8642], ["O", 0.2843, 0.3293, 0.5807], ["Si", 0.8072, 0.1234, 0.5689], ["O", 0.3399, 0.5272, 0.427], ["Si", 0.7022, 0.8532, 0.9498], ["Si", 0.1746, 0.2797, 0.5222], ["O", 0.7738, 0.4376, 0.4783], ["Si", 0.3134, 0.1703, 0.0653], ["O", 0.7498, 0.6983, 0.2611], ["Si", 0.8125, 0.9909, 0.1442], ["O", 0.4551, 0.8272, 0.3145], ["O", 0.1572, 0.2868, 0.2462], ["O", 0.4361, 0.3877, 0.7679], ["O", 0.5428, 0.4188, 0.036], ["Zr", 0.4626, 0.2969, 0.6317], ["O", 0.2359, 0.2757, 0.0288], ["O", 0.7393, 0.8725, 0.6447], ["Zr", 0.9258, 0.1962, 0.9451], ["O", 0.7036, 0.6617, 0.6187], ["O", 0.9277, 0.0757, 0.5964], ["O", 0.3159, 0.0756, 0.9737], ["O", 0.576, 0.145, 0.3586], ["O", 0.1342, 0.0499, 0.6452], ["O", 0.721, 0.0608, 0.2177], ["O", 0.1621, 0.5962, 0.2825], ["Si", 0.4611, 0.3593, 0.1275], ["O", 0.5644, 0.5493, 0.4964], ["O", 0.369, 0.6786, 0.1659], ["Si", 0.5201, 0.8699, 0.4257], ["O", 0.7618, 0.8963, 0.0627], ["O", 0.4409, 0.1344, 0.6354], ["O", 0.4482, 0.9603, 0.4945], ["Zr", 0.442, 0.7331, 0.9987], ["O", 0.0629, 0.5698, 0.5951], ["O", 0.8602, 0.3377, 0.8976], ["Zr", 0.0598, 0.4502, 0.3069], ["O", 0.549, 0.7666, 0.5071]]}, "run_times": ["r²SCAN and HSE06 on the channel's crystal in our DFT code (8 atoms): 26 s on 16 vCPUs (Intel Xeon).", "melt, quench and vibrations of the glass with PET-MAD, 6 runs (111 atoms): 1,100 to 2,789 s each on 4 vCPUs (AMD EPYC, Intel Xeon).", "r²SCAN relaxation of the glass in our DFT code, 6 runs (111 atoms): 137 to 367 s each on 16 vCPUs (AMD EPYC, Intel Xeon).", "levels of the glass in our DFT code, once with HSE06 and twice with dielectric-dependent PBE0, 6 runs (111 atoms): 236 to 490 s each on 16 vCPUs (AMD EPYC, Intel Xeon).", "melt and quench of the insulator on the channel with PET-MAD, 10 runs (224 atoms): 1,197 to 2,901 s each on 16 vCPUs (AMD EPYC, Intel Xeon).", "r²SCAN relaxation of the stack in our DFT code, 10 runs (224 atoms): 91 to 194 s each on 16 vCPUs (AMD EPYC, Intel Xeon)."]}